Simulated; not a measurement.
{"formula": "Fe7Co", "space_group": "P2/m", "property": "magnetic ground state among collinear orders", "method": {"name": "r²SCAN", "program": "dft", "known_error": "On metals of V to Ni other than oxides and halides in our tests, it told rightly whether a magnet has a net moment or is an antiferromagnet in 82 of 96, made strong magnets' net moments 14% too large on average, and gave moments to 13 of 22 that have no magnetic order. Its competing phases and elements may have used one too. Put on one zero, their energies agreed within 0.13 meV per atom in nine of ten, but about one magnetic run in fifty ended in another state."}, "notes": ["The moments are spins alone, and a site's is that within a sphere whose radius is about 0.4 of its atom's shortest bond.", "A label such as Fe1 counts that element's sites, in the structure's order.", "Moments that are too large can reverse the polarisation's sign, as they do in iron.", "r²SCAN puts the magnetic metals Cr, Fe and Co too low in energy beside many of their compounds, so one that has been made can seem unstable, most of all where that element is among its competing phases.", "In our tests r²SCAN made most magnetic metals' net moments too large, a few by over half. A weak moment can be several times too large, and even a large one may not be real."], "caution": "Some of these results are doubtful; see the notes after them.", "values": {"magnetic_order": "ferromagnetic", "kind_of_order_is_decided_in_this_method": true, "net_moment_μB_per_formula_unit": 20.23, "magnetisation_T": 2.54, "site_moments_μB": {"Fe1": 2.78, "Fe2": 2.78, "Fe3": 2.77, "Fe4": 2.78, "Co": 1.98}, "spin_polarisation_at_fermi_level_percent": -60, "list_of_orders": [{"order": "parallel spins", "energy_meV_per_magnetic_atom": 0}, {"order": "spins opposed in none of the Co–Fe4 pairs at 2.44 Å, none of the Fe2–Fe4 pairs at 2.46 Å, all of the Fe1–Fe3 pairs at 2.47 Å and none of the Fe3–Fe4 pairs at 2.47 Å", "energy_meV_per_magnetic_atom": 137}, {"order": "spins opposed in none of the Co–Fe4 pairs at 2.44 Å, none of the Fe2–Fe4 pairs at 2.46 Å, all of the Fe1–Fe3 pairs at 2.47 Å and all of the Fe3–Fe4 pairs at 2.47 Å", "energy_meV_per_magnetic_atom": 142}, {"order": "spins opposed in all of the Co–Fe4 pairs at 2.44 Å, all of the Fe2–Fe4 pairs at 2.46 Å, none of the Fe1–Fe3 pairs at 2.47 Å and none of the Fe3–Fe4 pairs at 2.47 Å (1.5 μB on Co)", "energy_meV_per_magnetic_atom": 209}]}, "structure": {"cell": {"a": 2.481, "b": 8.028, "c": 4.725, "beta": 100.11}, "sites": [["Fe", "1a", 0, 0, 0], ["Fe", "1b", 0, 0.5, 0], ["Fe", "1g", 0.5, 0, 0.5], ["Fe", "4o", 0.2559, 0.2518, 0.7493], ["Co", "1h", 0.5, 0.5, 0.5]], "relaxed_in": "r²SCAN", "starting_structure": "a calculated one from the Alexandria database"}, "ground_state": {"method": "r²SCAN", "program": "dft", "energy_above_hull_meV_per_atom": 17}, "notes_on_the_results": {"notes": ["By their coarse meshes of k-points, the list's energies can be several meV off.", "The polarisation is averaged over about 0.1 eV, and is negative since it favours the minority spin.", "Another structure of this formula, one from the Materials Project in space group Im-3m, lies 8 meV per atom below the crystal.", "This is the lowest state found from 33 collinear starts. The list's distances and energies, per Fe or Co atom, are from rougher runs with fewer k-points, on the structure relaxed from parallel spins. With the two compared states relaxed and with the full k-points, the best other state lies 136 meV per Fe or Co atom higher. The list leaves out further states, from +153 up."]}}